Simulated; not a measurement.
{"formula": "Y2ZrPt9", "space_group": "P4/mmm", "property": "orbital make-up of the electronic states", "method": {"name": "r²SCAN, with Löwdin's projections of the states", "program": "our DFT code", "known_error": "In our tests on 61 crystals, our DFT code and VASP agreed within 0.05 eV on a centre and 1 point on a share nine times in ten, but another choice of orbitals often changes a share by 10 to 60% of itself, and typically moves a centre by 0.1 eV, or by 0.3 for an early metal's d and 0.7 for a metal's p."}, "notes": ["Our DFT code projects the states on free atoms' orbitals, made orthogonal by Löwdin's method, and our own script averages over energy, so counts and shares are approximate.", "A shell's centre is the mean energy of the middle 80% of its filled states, over all its element's atoms, and its marks are the means around their 10% and 90% points. Its count includes its share of the bonds, so a formally empty shell has one too.", "Energies are from the Fermi level, and states are counted down to −12 eV, or −17 for Y 4d and Zr 4d. A shell may have gaps between its marks, so its centre is a mean and needn't be a level. Weight in a distant band can pull a mark far out, and the centre too.", "Densities of states are of both spins, and are converged to about 5%, except beside narrow peaks and in dips. Those at the Fermi level are averaged over about 0.1 eV, so beside a steep edge they take in its tail.", "The rest of the states lies in shells that aren't named, such as most elements' outer s, or in no orbital, as between the atoms. Most metals' empty p shells aren't projected on, so their neighbours' counts and shares take in part of that weight.", "The d shell of Y is wide enough to take in part of the neighbours' states, so its weight in the filled states and at the Fermi level can be too high.", "These states are calculated without spin–orbit coupling, which would split Pt 5d."], "values": {"filled_shells": {"Y 4d": {"electrons_per_atom": 2.2, "centre_eV": -3.37, "lower_mark_eV": -5.7, "upper_mark_eV": -0.7}, "Zr 4d": {"electrons_per_atom": 2.9, "centre_eV": -3.64, "lower_mark_eV": -6.0, "upper_mark_eV": -0.8}, "Pt 5d": {"electrons_per_atom": 9.0, "centre_eV": -3.19, "lower_mark_eV": -5.3, "upper_mark_eV": -1.1}}, "states_at_the_fermi_level_per_eV_per_atom": 0.52, "mean_states_per_eV_per_atom_in_ranges_from_the_fermi_level": {"−1.5 to 0 eV": 0.81, "−0.3 to 0 eV": 0.78, "0 to 0.3 eV": 0.36, "0 to 1.5 eV": 0.12}, "shares_at_the_fermi_level_percent": {"Pt 5d": 79, "Y 4d": 5, "Zr 4d": 3, "the rest": 13}, "states_at_the_fermi_level_per_eV_per_atom_of_its_element": {"Y 4d": 0.15, "Zr 4d": 0.2, "Pt 5d": 0.55}}, "structure": {"cell": {"a": 4.071, "c": 12.217}, "sites": [["Y", "2g", 0, 0, 0.3325], ["Zr", "1a", 0, 0, 0], ["Pt", "1c", 0.5, 0.5, 0], ["Pt", "2e", 0, 0.5, 0.5], ["Pt", "2h", 0.5, 0.5, 0.3296], ["Pt", "4i", 0, 0.5, 0.1595]], "relaxed_in": "r²SCAN", "starting_structure": "a calculated one from the Alexandria database"}, "ground_state": {"method": "r²SCAN", "program": "our DFT code", "energy_above_hull_meV_per_atom": 0, "magnetic_order": "none"}, "notes_on_the_results": {"notes": ["Within 1.5 eV of the Fermi level the density of states, per eV and atom and averaged over about 0.1 eV, is highest (0.97) at the lower end of that range. Within 1.5 eV of the Fermi level it is lowest (0.025) at +1.05 eV."]}, "run_times": {"this_property": ["Our DFT code, r²SCAN single point with density of states (12 atoms, 243 k-points, 1,536-point k-mesh for the density of states): 28 s on 16 vCPUs (AMD EPYC)."]}}